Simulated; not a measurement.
{"formula": "Ba4CeZr3O12", "space_group": "Im-3m", "property": "orbital make-up of the electronic states", "method": {"name": "r²SCAN, with Löwdin's projections of the states", "program": "our DFT code", "known_error": "In our tests on 61 crystals, our DFT code and VASP agreed within 0.05 eV on a centre and 1 point on a share nine times in ten, but another choice of orbitals often changes a share by 10 to 60% of itself, and typically moves a centre by 0.1 eV, or by 0.3 for an early metal's d and 0.7 for a metal's p."}, "notes": ["Our DFT code projects the states on free atoms' orbitals, made orthogonal by Löwdin's method, and our own script averages over energy, so counts and shares are approximate.", "A shell's centre is the mean energy of the middle 80% of its filled states, over all its element's atoms, and its marks are the means around their 10% and 90% points. Its count includes its share of the bonds, so a formally empty shell has one too.", "What a shell has below the lowest energy that is counted, as in the 2s bands of N, O and F, is left out, so its count can be short.", "Energies are from the valence-band top, and states are counted down to −12 eV, or −17 for Ba 5p. A shell may have gaps between its marks, so its centre is a mean and needn't be a level. Weight in a distant band can pull a mark far out, and the centre too.", "The shares of the highest filled and the lowest empty state are means over any states that are degenerate with them. Those within 0.3 eV can differ, since a flatter band nearby can outweigh that state.", "The rest of the states lies in shells that aren't named, such as most elements' outer s, or in no orbital, as between the atoms. Most metals' empty p shells aren't projected on, so their neighbours' counts and shares take in part of that weight.", "The empty d shell of Ba is projected on for the shares, and not for the counts.", "The d shells of Ba and Ce are wide enough to take in part of the neighbours' states, so their weight in the filled states can be too high.", "These states are calculated without spin–orbit coupling, which would split Ba 5p and Ce 4f.", "The remaining notes are on the crystal's structure and ground state.", "The gap in r²SCAN is typically 20 to 30% too narrow, by our tests."], "structure": {"cell": {"a": 8.531}, "sites": [["Ba", "8c", 0.25, 0.25, 0.25], ["Ce", "2a", 0, 0, 0], ["Zr", "6b", 0, 0.5, 0.5], ["O", "12d", 0.25, 0, 0.5], ["O", "12e", 0.2583, 0, 0]], "relaxed_in": "r²SCAN", "starting_structure": "a calculated one from the Alexandria database"}, "values": {"filled_shells": {"Ba 5p": {"electrons_per_atom": 5.9, "centre_eV": -10.86, "lower_mark_eV": -11.1, "upper_mark_eV": -10.4}, "Ce 5d": {"electrons_per_atom": 1.6, "centre_eV": -2.63, "lower_mark_eV": -5.4, "upper_mark_eV": -1.5}, "Ce 4f": {"electrons_per_atom": 0.9, "centre_eV": -1.19, "lower_mark_eV": -2.3, "upper_mark_eV": -0.3}, "Zr 4d": {"electrons_per_atom": 1.8, "centre_eV": -2.57, "lower_mark_eV": -3.7, "upper_mark_eV": -1.6}, "O 2p": {"electrons_per_atom": 5.0, "centre_eV": -1.57, "lower_mark_eV": -3.1, "upper_mark_eV": -0.4}}, "shares_within_0.3_eV_of_the_valence_band_top_percent": {"O 2p": 93, "Ce 4f": 2, "Ba 5d": 1, "the rest": 3}, "shares_within_0.3_eV_of_the_conduction_band_bottom_percent": {"Ce 4f": 99, "Ba 5d": 1}, "shares_of_the_highest_filled_state_percent": {"O 2p": 99, "the rest": 1}, "shares_of_the_lowest_empty_state_percent": {"Ce 4f": 98, "Ba 5d": 2}}, "ground_state": {"method": "r²SCAN", "program": "our DFT code", "energy_above_hull_meV_per_atom": 23, "magnetic_order": "none"}, "notes_on_the_results": {"notes": ["The highest energy at which Ba 5p holds most of the states is −10.62 eV, and the next band begins 6.90 eV above that."]}, "run_times": {"this_property": ["Our DFT code, r²SCAN single point with density of states, 2 runs (20 atoms, 4×4×4 k-mesh, 9×9×9 k-mesh for the density of states): 16 to 28 s each on 16 vCPUs (Intel Xeon).", "Of these, the runs added for the analysis of the shells (methods run: r²SCAN) used 4.3 vCPU-minutes.", "Of these, the runs added for the analysis of the band edges (methods run: r²SCAN) used 7.5 vCPU-minutes.", "A calculation may also rest on runs that weren't added for it."]}}